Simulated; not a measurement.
{"formula": "Mg14FeSb", "space_group": "P-6m2", "property": "electric field gradients and quadrupole couplings", "method": {"name": "r²SCAN", "program": "dft", "known_error": "These runs use the DFT code's usual PAW data, as the ground state did."}, "notes": ["The gradients are for atoms at rest. Vzz is the tensor's principal value of largest size. A coupling is the size of eQVzz/h, for the isotope's tabulated quadrupole moment Q (Stone, IAEA, INDC(NDS)-0833, 2021). A site's number counts its element's sites in the structure's order.", "Spin–orbit coupling is left out, which can move the gradients at and beside Sb. In our tests it moved some heavy elements' by next to nothing, and Bi's in Bi₂Se₃ by over half.", "The remaining notes are on the crystal's structure and ground state.", "r²SCAN puts the magnetic metals Cr, Fe and Co too low in energy beside many of their compounds, so one that has been made can seem unstable, most of all where that element is among its competing phases.", "r²SCAN can give a metal moments that are too large, or that the real one lacks, and can choose the wrong order."], "caution": "Some of these results are doubtful; see the notes after them.", "structure": {"cell": {"a": 6.282, "c": 10.146}, "sites": [["Mg", "2g", 0, 0, 0.2506], ["Mg", "3j", 0.8341, 0.1659, 0], ["Mg", "3k", 0.8333, 0.1667, 0.5], ["Mg", "6n", 0.498, 0.502, 0.2419], ["Fe", "1c", "1/3", "2/3", 0], ["Sb", "1d", "1/3", "2/3", 0.5]], "relaxed_in": "r²SCAN", "starting_structure": "a calculated one from the Alexandria database"}, "values": {"sites": {"Mg1": {"Vzz_1e21_V_per_m2": 0.06, "asymmetry": 0.35, "isotope": "25Mg", "quadrupole_coupling_size_MHz": 0.275, "highest_NQR_line_MHz": 0.081}, "Mg2": {"Vzz_1e21_V_per_m2": 0.43, "asymmetry": 0.94, "isotope": "25Mg", "quadrupole_coupling_size_MHz": 2.07, "highest_NQR_line_MHz": 0.552}, "Mg3": {"Vzz_1e21_V_per_m2": 1.01, "asymmetry": 0.07, "isotope": "25Mg", "quadrupole_coupling_size_MHz": 4.88, "highest_NQR_line_MHz": 1.46}, "Mg4": {"Vzz_1e21_V_per_m2": 0.68, "asymmetry": 0.11, "isotope": "25Mg", "quadrupole_coupling_size_MHz": 3.28, "highest_NQR_line_MHz": 0.983}, "Fe": {"Vzz_1e21_V_per_m2": 1.62, "asymmetry": 0.17}, "Sb": {"Vzz_1e21_V_per_m2": 4.18, "asymmetry": 0.17, "Vzz_axis": "along c", "isotope": "121Sb", "quadrupole_coupling_size_MHz": 54.9, "highest_NQR_line_MHz": 16.4}}}, "ground_state": {"method": "r²SCAN", "program": "dft", "energy_above_hull_meV_per_atom": 117, "magnetic_order": "ferromagnetic", "kind_of_order_is_decided_in_this_method": false}, "notes_on_the_results": {"notes": ["At Sb, a coarser mesh of k-points changes the gradient by 16%.", "At Mg1, Mg2, Mg3, Mg4 and Fe, a coarser mesh of k-points may change the gradient by up to a quarter, or by 0.04 × 10²¹ V/m² where it is small.", "The gradients are those of the magnetic state, whose order, uneven filling of the orbitals or slight distortion can give a site a gradient or an asymmetry that the structure's symmetry forbids. Where it makes a site's atoms differ, the largest is given. Vzz runs from −0.43 to +0.43 at Mg2, from +0.95 to +1.01 at Mg3 and from +0.64 to +0.68 at Mg4. An NQR line leaves out the hyperfine field of that order, which would split it.", "Where the asymmetry is near 1, Vzz's sign and axis say little.", "The remaining notes are on the crystal's structure and ground state.", "The magnetic order is undecided, since an order that lay near or below parallel spins in rougher runs has no final run on this structure.", "A distortion to a lower symmetry strains the crystal by up to 0.4% and shifts atoms by up to 0.02 Å, which is averaged out in the structure that is given."]}, "run_times": {"this_property": ["r²SCAN single point with electric field gradients (32 atoms, 160 k-points, spin-polarised): 3.4 min on 16 vCPUs (Intel Xeon).", "r²SCAN single point with electric field gradients on a coarser k-mesh as a check, 3 runs (32 atoms, 90 k-points, spin-polarised): 4.5 to 6.2 min each on 16 vCPUs (Intel Xeon), summing to 15 min.", "r²SCAN search for the lowest filling of the orbitals with electric field gradients on a coarser k-mesh as a check (32 atoms, 90 k-points, spin-polarised): 9.9 min on 16 vCPUs (Intel Xeon).", "Together these used 7.6 vCPU-hours."]}}